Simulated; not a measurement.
{"formula": "Sc2Zn16Si", "space_group": "R3m", "property": "electric field gradients and quadrupole couplings", "method": {"name": "r²SCAN", "program": "dft", "known_error": "In our tests on 74 crystals, 83 quadrupole couplings of various elements lay typically 10% from the measured ones, and within 25% four times in five, though small ones can be far off."}, "notes": ["The gradients are for atoms at rest. Vzz is the tensor's principal value of largest size. A coupling is the size of eQVzz/h, for the isotope's tabulated quadrupole moment Q (Stone, IAEA, INDC(NDS)-0833, 2021). A site's number counts its element's sites in the structure's order."], "caution": "Some of these results are doubtful; see the notes after them.", "structure": {"cell": {"a": 8.801, "c": 12.718}, "sites": [["Sc", "3a", 0, 0, 0], ["Sc", "3a", 0, 0, 0.3416], ["Zn", "3a", 0, 0, 0.5808], ["Zn", "9b", 0.1624, 0.8376, 0.1627], ["Zn", "9b", 0.1637, 0.8363, 0.5053], ["Zn", "9b", 0.1729, 0.8271, 0.8482], ["Zn", "18c", 0.0197, 0.3526, 0.3386], ["Si", "3a", 0, 0, 0.7765]], "relaxed_in": "r²SCAN", "starting_structure": "a calculated one from the Alexandria database"}, "values": {"sites": {"Sc1": {"Vzz_1e21_V_per_m2": 0.39, "asymmetry": 0.0, "Vzz_axis": "along c (towards a neighbouring Si)", "isotope": "45Sc", "quadrupole_coupling_size_MHz": 2.06, "highest_NQR_line_MHz": 0.442}, "Sc2": {"Vzz_1e21_V_per_m2": 0.96, "asymmetry": 0.0, "Vzz_axis": "along c (towards a neighbouring Zn)", "isotope": "45Sc", "quadrupole_coupling_size_MHz": 5.12, "highest_NQR_line_MHz": 1.1}, "Zn1": {"Vzz_1e21_V_per_m2": -3.65, "asymmetry": 0.0, "isotope": "67Zn", "quadrupole_coupling_size_MHz": 10.8, "highest_NQR_line_MHz": 3.23}, "Zn2": {"Vzz_1e21_V_per_m2": 1.01, "asymmetry": 0.63, "isotope": "67Zn", "quadrupole_coupling_size_MHz": 2.99, "highest_NQR_line_MHz": 0.84}, "Zn3": {"Vzz_1e21_V_per_m2": 1.98, "asymmetry": 0.73, "isotope": "67Zn", "quadrupole_coupling_size_MHz": 5.85, "highest_NQR_line_MHz": 1.62}, "Zn4": {"Vzz_1e21_V_per_m2": 1.51, "asymmetry": 0.96, "isotope": "67Zn", "quadrupole_coupling_size_MHz": 4.44, "highest_NQR_line_MHz": 1.18}, "Zn5": {"Vzz_1e21_V_per_m2": 3.91, "asymmetry": 0.37, "isotope": "67Zn", "quadrupole_coupling_size_MHz": 11.5, "highest_NQR_line_MHz": 3.38}, "Si": {"Vzz_1e21_V_per_m2": -5.1, "asymmetry": 0.0}}}, "ground_state": {"method": "r²SCAN", "program": "dft", "energy_above_hull_meV_per_atom": 35, "magnetic_order": "none"}, "notes_on_the_results": {"notes": ["At Zn1, Zn2, Zn3, Zn4, Zn5 and Si, a coarser mesh of k-points may change the gradient by up to a quarter, or by 0.04 × 10²¹ V/m² where it is small.", "Where the asymmetry is near 1, Vzz's sign and axis say little."]}, "run_times": {"this_property": ["r²SCAN single point with electric field gradients, 2 runs (19 atoms): 16 s (400 k-points) and 50 s (864 k-points) on 16 vCPUs."]}}